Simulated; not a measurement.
{"series": "Ions by the loss of O from Ru(O)X, in the gas", "what_changes": "the ligand X", "about": "These values are gathered from the members' own records, and the series may have further members that aren't given here. A pair of members is compared in the methods that have both. The methods disagree on it if two put it in opposite orders, each by more than any stated margin, and it's otherwise too close to tell if one is within that margin. Signs are counted likewise. A percentage is null where the mean size is within the margin. Agreement between methods doesn't show that they're right.", "quantities": [{"quantity": "the threshold at 0 K of dissociative attachment, with the electron on what is lost, in eV", "methods_and_checks": ["A threshold is the least energy that an electron has to bring for the parts at rest, with no barrier or resonance calculated, and a negative one means that the step gives out energy. Single points in PySCF, in a triple-zeta basis with diffuse functions (quadruple zeta for CCSD(T)), on ωB97X-D3(BJ) structures, with a shared spin–orbit shift and, unless the value is vertical, zero-point energy. A member may never have been made. Each ion has the lowest form that any start reached. Other isomers weren't searched for, and may lie lower. Thresholds of attachment aren't checked against measurements."], "members": [{"member": "e⁻ + Ru(O)H → RuH + O⁻ (X = H)", "note": "ωB97M-V is 0.36 eV from CCSD(T) for this value, so the main value is unsure.", "ωB97M-V": 3.24, "PBE0-D3(BJ)": 3.42, "r²SCAN-D4": 3.86, "B2GP-PLYP-D3(BJ)": 3.73, "CCSD(T)": 3.59}, {"member": "e⁻ + RuOF → RuF + O⁻ (X = F)", "note": "The methods disagree on the spin of RuOF: the quartet is lower in r²SCAN-D4, by up to 0.03 eV. The relaxed RuOF is taken as the doublet in every method. ωB97M-V is 0.59 eV from CCSD(T) for this value, so the main value is unsure. Its own record has more doubts.", "ωB97M-V": 3.43, "PBE0-D3(BJ)": 3.52, "r²SCAN-D4": 3.87, "B2GP-PLYP-D3(BJ)": 3.98, "CCSD(T)": 4.02}, {"member": "e⁻ + RuOCl → RuCl + O⁻ (X = Cl)", "note": "The methods disagree on the spin of RuOCl: the doublet is lower in ωB97M-V, by up to 0.06 eV. The relaxed RuOCl is taken as the quartet in every method. ωB97M-V is 0.52 eV from CCSD(T) for this value, so the main value is unsure.", "ωB97M-V": 2.9, "PBE0-D3(BJ)": 3.22, "r²SCAN-D4": 3.71, "B2GP-PLYP-D3(BJ)": 3.5, "CCSD(T)": 3.42}, {"member": "e⁻ + RuOBr → RuBr + O⁻ (X = Br)", "note": "The methods disagree on the spin of RuOBr: the doublet is lower in ωB97M-V, by up to 0.02 eV. The relaxed RuOBr is taken as the quartet in every method. ωB97M-V is 0.51 eV from CCSD(T) for this value, so the main value is unsure.", "ωB97M-V": 2.85, "PBE0-D3(BJ)": 3.16, "r²SCAN-D4": 3.66, "B2GP-PLYP-D3(BJ)": 3.44, "CCSD(T)": 3.36}, {"member": "e⁻ + RuOI → RuI + O⁻ (X = I)", "note": "ωB97M-V is 0.47 eV from CCSD(T) for this value, so the main value is unsure. The doublet of RuOI lies too close to its quartet to be sure of its spin.", "ωB97M-V": 2.92, "PBE0-D3(BJ)": 3.28, "r²SCAN-D4": 3.72, "B2GP-PLYP-D3(BJ)": 3.54, "CCSD(T)": 3.39}, {"member": "e⁻ + RuO(OH) → Ru(OH) + O⁻ (X = OH, hydroxo)", "note": "The methods disagree on the spin of RuO(OH): the quartet is lower in r²SCAN-D4, by up to 0.03 eV. The relaxed RuO(OH) is taken as the doublet in every method. ωB97M-V is 0.55 eV from CCSD(T) for this value, so the main value is unsure. Its own record has more doubts.", "ωB97M-V": 3.61, "PBE0-D3(BJ)": 3.66, "r²SCAN-D4": 3.95, "B2GP-PLYP-D3(BJ)": 4.16, "CCSD(T)": 4.15}], "agreement": {"margin": 0.05, "all methods": {"on_each_member's_sign": {"agree": 6, "disagree": 0}, "on_each_pair's_order": {"agree": 11, "disagree": 0, "too_close_to_tell": 4}}, "PBE0-D3(BJ) against ωB97M-V": {"on_each_member's_sign": {"agree": 6, "disagree": 0}, "on_each_pair's_order": {"agree": 13, "disagree": 0, "too_close_to_tell": 2}, "mean_difference": 0.218, "mean_absolute_difference_as_percent_of_the_mean_size": 6.9, "mean_absolute_difference_in_changes_between_members_as_percent_of_their_mean_size": 41.5}, "r²SCAN-D4 against ωB97M-V": {"on_each_member's_sign": {"agree": 6, "disagree": 0}, "on_each_pair's_order": {"agree": 12, "disagree": 0, "too_close_to_tell": 3}, "mean_difference": 0.637, "mean_absolute_difference_as_percent_of_the_mean_size": 20.2, "mean_absolute_difference_in_changes_between_members_as_percent_of_their_mean_size": 63.7}, "B2GP-PLYP-D3(BJ) against ωB97M-V": {"on_each_member's_sign": {"agree": 6, "disagree": 0}, "on_each_pair's_order": {"agree": 13, "disagree": 0, "too_close_to_tell": 2}, "mean_difference": 0.567, "mean_absolute_difference_as_percent_of_the_mean_size": 17.9, "mean_absolute_difference_in_changes_between_members_as_percent_of_their_mean_size": 14.7}, "CCSD(T) against ωB97M-V": {"on_each_member's_sign": {"agree": 6, "disagree": 0}, "on_each_pair's_order": {"agree": 12, "disagree": 0, "too_close_to_tell": 3}, "mean_difference": 0.497, "mean_absolute_difference_as_percent_of_the_mean_size": 15.7, "mean_absolute_difference_in_changes_between_members_as_percent_of_their_mean_size": 24.9}}}, {"quantity": "the threshold at 0 K of dissociative ionisation, in eV", "methods_and_checks": ["A threshold is the least energy that an electron has to bring for the parts at rest, with no barrier or resonance calculated, and a negative one means that the step gives out energy. Single points in PySCF, in a triple-zeta basis with diffuse functions (quadruple zeta for CCSD(T)), on ωB97X-D3(BJ) structures, with a shared spin–orbit shift and, unless the value is vertical, zero-point energy. A member may never have been made. Each ion has the lowest form that any start reached. Other isomers weren't searched for, and may lie lower. The check that follows covers only the members that are marked as within it. On 16 measured thresholds of dissociative ionisation (of halomethanes, three hydrides and three carbonyls), ωB97M-V is off by a mean of 0.25 eV (2.1%), which passes the limit of 3% that was set beforehand, as do its trends."], "members": [{"member": "e⁻ + Ru(O)H → RuH⁺ + O + 2 e⁻ (X = H)", "note": "The methods disagree on the spin of RuH⁺: the triplet is lower in ωB97M-V, by up to 0.20 eV. The relaxed RuH⁺ is taken as the quintet in every method. CCSD(T) is unsure, since its triples move it by 0.83 eV for this value.", "ωB97M-V": 12.93, "PBE0-D3(BJ)": 13.06, "r²SCAN-D4": 13.68, "B2GP-PLYP-D3(BJ)": 13.3, "CCSD(T)": 13.14}, {"member": "e⁻ + RuOF → RuF⁺ + O + 2 e⁻ (X = F)", "note": "The methods disagree on the spin of RuOF: the quartet is lower in r²SCAN-D4, by up to 0.03 eV. The relaxed RuOF is taken as the doublet in every method. CCSD(T) is unsure, since its triples move it by 0.99 eV for this value. Its own record has more doubts.", "ωB97M-V": 13.21, "PBE0-D3(BJ)": 13.1, "r²SCAN-D4": 13.52, "B2GP-PLYP-D3(BJ)": 13.56, "CCSD(T)": 13.55}, {"member": "e⁻ + RuOCl → RuCl⁺ + O + 2 e⁻ (X = Cl)", "note": "The methods disagree on the spin of RuOCl: the doublet is lower in ωB97M-V, by up to 0.06 eV. The relaxed RuOCl is taken as the quartet in every method. CCSD(T) is unsure, since its triples move it by 0.68 eV for this value.", "ωB97M-V": 12.67, "PBE0-D3(BJ)": 12.73, "r²SCAN-D4": 13.25, "B2GP-PLYP-D3(BJ)": 13.05, "CCSD(T)": 12.93}, {"member": "e⁻ + RuOBr → RuBr⁺ + O + 2 e⁻ (X = Br)", "note": "The methods disagree on the spin of RuOBr: the doublet is lower in ωB97M-V, by up to 0.02 eV. The relaxed RuOBr is taken as the quartet in every method. CCSD(T) is unsure, since its triples move it by 0.65 eV for this value.", "ωB97M-V": 12.55, "PBE0-D3(BJ)": 12.59, "r²SCAN-D4": 13.1, "B2GP-PLYP-D3(BJ)": 12.91, "CCSD(T)": 12.8}, {"member": "e⁻ + RuOI → RuI⁺ + O + 2 e⁻ (X = I)", "note": "CCSD(T) is unsure, since its triples move it by 0.60 eV for this value. The doublet of RuOI lies too close to its quartet to be sure of its spin.", "ωB97M-V": 12.39, "PBE0-D3(BJ)": 12.38, "r²SCAN-D4": 12.87, "B2GP-PLYP-D3(BJ)": 12.7, "CCSD(T)": 12.56}, {"member": "e⁻ + RuO(OH) → Ru(OH)⁺ + O + 2 e⁻ (X = OH, hydroxo)", "note": "The methods disagree on the spin of RuO(OH): the quartet is lower in r²SCAN-D4, by up to 0.03 eV. The relaxed RuO(OH) is taken as the doublet in every method. ωB97M-V is 0.38 eV from CCSD(T) for this value, so the main value is unsure. Its own record has more doubts.", "ωB97M-V": 12.76, "PBE0-D3(BJ)": 12.64, "r²SCAN-D4": 13.06, "B2GP-PLYP-D3(BJ)": 13.16, "CCSD(T)": 13.14}], "agreement": {"margin": 0.05, "all methods": {"on_each_member's_sign": {"agree": 6, "disagree": 0}, "on_each_pair's_order": {"agree": 11, "disagree": 2, "too_close_to_tell": 2}}, "PBE0-D3(BJ) against ωB97M-V": {"on_each_member's_sign": {"agree": 6, "disagree": 0}, "on_each_pair's_order": {"agree": 12, "disagree": 1, "too_close_to_tell": 2}, "mean_difference": -0.00167, "mean_absolute_difference_as_percent_of_the_mean_size": 0.6, "mean_absolute_difference_in_changes_between_members_as_percent_of_their_mean_size": 34.0}, "r²SCAN-D4 against ωB97M-V": {"on_each_member's_sign": {"agree": 6, "disagree": 0}, "on_each_pair's_order": {"agree": 12, "disagree": 2, "too_close_to_tell": 1}, "mean_difference": 0.495, "mean_absolute_difference_as_percent_of_the_mean_size": 3.9, "mean_absolute_difference_in_changes_between_members_as_percent_of_their_mean_size": 58.7}, "B2GP-PLYP-D3(BJ) against ωB97M-V": {"on_each_member's_sign": {"agree": 6, "disagree": 0}, "on_each_pair's_order": {"agree": 15, "disagree": 0}, "mean_difference": 0.362, "mean_absolute_difference_as_percent_of_the_mean_size": 2.8, "mean_absolute_difference_in_changes_between_members_as_percent_of_their_mean_size": 10.3}, "CCSD(T) against ωB97M-V": {"on_each_member's_sign": {"agree": 6, "disagree": 0}, "on_each_pair's_order": {"agree": 14, "disagree": 0, "too_close_to_tell": 1}, "mean_difference": 0.268, "mean_absolute_difference_as_percent_of_the_mean_size": 2.1, "mean_absolute_difference_in_changes_between_members_as_percent_of_their_mean_size": 27.2}}}, {"quantity": "the threshold at 0 K of dissociative attachment, with the electron on what remains, in eV", "methods_and_checks": ["A threshold is the least energy that an electron has to bring for the parts at rest, with no barrier or resonance calculated, and a negative one means that the step gives out energy. Single points in PySCF, in a triple-zeta basis with diffuse functions (quadruple zeta for CCSD(T)), on ωB97X-D3(BJ) structures, with a shared spin–orbit shift and, unless the value is vertical, zero-point energy. A member may never have been made. Each ion has the lowest form that any start reached. Other isomers weren't searched for, and may lie lower. Thresholds of attachment aren't checked against measurements."], "members": [{"member": "e⁻ + Ru(O)H → RuH⁻ + O (X = H)", "note": "In ωB97M-V, RuH⁻ is a mixture of spins (⟨S²⟩ is 2.32, against 2.00 for a pure triplet), and no energy is corrected for that.", "ωB97M-V": 4.04, "PBE0-D3(BJ)": 4.19, "r²SCAN-D4": 4.64, "B2GP-PLYP-D3(BJ)": 4.6, "CCSD(T)": 4.25}, {"member": "e⁻ + RuOF → RuF⁻ + O (X = F)", "note": "The methods disagree on the spin of RuOF: the quartet is lower in r²SCAN-D4, by up to 0.03 eV. The relaxed RuOF is taken as the doublet in every method. CCSD(T) is unsure, since its triples move it by 0.86 eV for this value. Its own record has more doubts.", "ωB97M-V": 3.77, "PBE0-D3(BJ)": 3.64, "r²SCAN-D4": 3.91, "B2GP-PLYP-D3(BJ)": 4.03, "CCSD(T)": 3.85}, {"member": "e⁻ + RuOCl → RuCl⁻ + O (X = Cl)", "note": "The methods disagree on the spin of RuOCl: the doublet is lower in ωB97M-V, by up to 0.06 eV. The relaxed RuOCl is taken as the quartet in every method. CCSD(T) is unsure, since its triples move it by 0.63 eV for this value.", "ωB97M-V": 3.13, "PBE0-D3(BJ)": 3.26, "r²SCAN-D4": 3.69, "B2GP-PLYP-D3(BJ)": 3.47, "CCSD(T)": 3.24}, {"member": "e⁻ + RuOBr → RuBr⁻ + O (X = Br)", "note": "The methods disagree on the spin of RuOBr: the doublet is lower in ωB97M-V, by up to 0.02 eV. The relaxed RuOBr is taken as the quartet in every method. CCSD(T) is unsure, since its triples move it by 0.65 eV for this value.", "ωB97M-V": 3.04, "PBE0-D3(BJ)": 3.17, "r²SCAN-D4": 3.62, "B2GP-PLYP-D3(BJ)": 3.41, "CCSD(T)": 3.17}, {"member": "e⁻ + RuOI → RuI⁻ + O (X = I)", "note": "CCSD(T) is unsure, since its triples move it by 0.66 eV for this value. The doublet of RuOI lies too close to its quartet to be sure of its spin.", "ωB97M-V": 2.94, "PBE0-D3(BJ)": 3.09, "r²SCAN-D4": 3.55, "B2GP-PLYP-D3(BJ)": 3.36, "CCSD(T)": 3.11}, {"member": "e⁻ + RuO(OH) → Ru(OH)⁻ + O (X = OH, hydroxo)", "note": "The methods disagree on the spin of RuO(OH): the quartet is lower in r²SCAN-D4, by up to 0.03 eV. The relaxed RuO(OH) is taken as the doublet in every method. CCSD(T) is unsure, since its triples move it by 0.86 eV for this value. Its own record has more doubts.", "ωB97M-V": 4.24, "PBE0-D3(BJ)": 4.13, "r²SCAN-D4": 4.39, "B2GP-PLYP-D3(BJ)": 4.55, "CCSD(T)": 4.31}], "agreement": {"margin": 0.05, "all methods": {"on_each_member's_sign": {"agree": 6, "disagree": 0}, "on_each_pair's_order": {"agree": 13, "disagree": 1, "too_close_to_tell": 1}}, "PBE0-D3(BJ) against ωB97M-V": {"on_each_member's_sign": {"agree": 6, "disagree": 0}, "on_each_pair's_order": {"agree": 14, "disagree": 1}, "mean_difference": 0.0533, "mean_absolute_difference_as_percent_of_the_mean_size": 3.8, "mean_absolute_difference_in_changes_between_members_as_percent_of_their_mean_size": 21.5}, "r²SCAN-D4 against ωB97M-V": {"on_each_member's_sign": {"agree": 6, "disagree": 0}, "on_each_pair's_order": {"agree": 14, "disagree": 1}, "mean_difference": 0.44, "mean_absolute_difference_as_percent_of_the_mean_size": 12.5, "mean_absolute_difference_in_changes_between_members_as_percent_of_their_mean_size": 36.7}, "B2GP-PLYP-D3(BJ) against ωB97M-V": {"on_each_member's_sign": {"agree": 6, "disagree": 0}, "on_each_pair's_order": {"agree": 13, "disagree": 0, "too_close_to_tell": 2}, "mean_difference": 0.377, "mean_absolute_difference_as_percent_of_the_mean_size": 10.7, "mean_absolute_difference_in_changes_between_members_as_percent_of_their_mean_size": 18.3}, "CCSD(T) against ωB97M-V": {"on_each_member's_sign": {"agree": 6, "disagree": 0}, "on_each_pair's_order": {"agree": 15, "disagree": 0}, "mean_difference": 0.128, "mean_absolute_difference_as_percent_of_the_mean_size": 3.6, "mean_absolute_difference_in_changes_between_members_as_percent_of_their_mean_size": 9.8}}}]}